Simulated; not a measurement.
{"formula": "ZnFe3(P2O7)2", "space_group": "P2_1/c", "property": "orbital make-up of the electronic states", "method": {"name": "r²SCAN+U (U = 2.5 eV on Fe), with Löwdin's projections of the states", "program": "our DFT code", "known_error": "In our tests on eleven compounds of Cr to Ni, VASP's U, which acts on other orbitals than our DFT code's, gave the d states 1 to 9 points more of the valence edge, in one made the lowest empty state another band's, and moved the d states' centre up by up to 0.4 eV and the anion's p down by up to 0.6 in the five where those were compared, while another choice of orbitals often changes a share by 10 to 60% of itself."}, "notes": ["Our DFT code projects the states on free atoms' orbitals, made orthogonal by Löwdin's method, and our own script averages over energy, so counts and shares are approximate.", "A shell's centre is the mean energy of the middle 80% of its filled states, over all its element's atoms, and its marks are the means around their 10% and 90% points. Its count includes its share of the bonds, so a formally empty shell has one too.", "What a shell has below the lowest energy that is counted, as in the 2s bands of N, O and F, is left out, so its count can be short.", "In our tests against measurement (in arXiv:1505.05245 and arXiv:2007.11150), r²SCAN put the d states of Zn and Cd 1.6 to 3.2 eV too high.", "Energies are from the valence-band top, and states are counted down to −12 eV, or −17 for Zn 3d. A shell may have gaps between its marks, so its centre is a mean and needn't be a level. Weight in a distant band can pull a mark far out, and the centre too.", "The U lowers the filled states of the shell that it acts on and raises the empty ones, so these figures depend on its size.", "The shares of the highest filled and the lowest empty state are means over any states that are degenerate with them. Those within 0.3 eV can differ, since a flatter band nearby can outweigh that state.", "The rest of the states lies in shells that aren't named, such as most elements' outer s, or in no orbital, as between the atoms. At the lowest empty state it is so large that the named shells are a poor description. Most metals' empty p shells aren't projected on, so their neighbours' counts and shares take in part of that weight.", "The remaining notes are on the crystal's structure and ground state.", "In our tests on oxides, the gap in r²SCAN with a U missed measured ones by 0.5 eV on average, and was about as often too wide as too narrow.", "r²SCAN+U can choose the wrong magnetic order, or give one to a crystal that really has none."], "caution": "The crystal's structure or ground state is in some doubt; see the notes after the results.", "structure": {"cell": {"a": 7.194, "b": 7.413, "c": 9.64, "beta": 112.11}, "sites": [["Zn", "2a", 0, 0, 0], ["Fe", "2b", 0.5, 0, 0], ["Fe", "4e", 0.3145, 0.1325, 0.4837], ["P", "4e", 0.076, 0.0874, 0.7013], ["P", "4e", 0.3568, 0.7036, 0.1871], ["O", "4e", 0.1324, 0.2337, 0.6141], ["O", "4e", 0.1428, 0.5525, 0.8396], ["O", "4e", 0.1515, 0.6023, 0.161], ["O", "4e", 0.1838, 0.1092, 0.8735], ["O", "4e", 0.2933, 0.6175, 0.6053], ["O", "4e", 0.4725, 0.5882, 0.1178], ["O", "4e", 0.4638, 0.71, 0.3581]], "relaxed_in": "r²SCAN+U (U = 2.5 eV on Fe)", "starting_structure": "a calculated one from the Materials Project"}, "values": {"filled_shells": {"Zn 3d": {"electrons_per_atom": 10.0, "centre_eV": -6.35, "lower_mark_eV": -7.2, "upper_mark_eV": -5.1}, "Fe 3d": {"electrons_per_atom": 6.2, "centre_eV": -3.55, "lower_mark_eV": -6.4, "upper_mark_eV": -0.6}, "P 3p": {"electrons_per_atom": 1.0, "centre_eV": -6.96, "lower_mark_eV": -8.8, "upper_mark_eV": -3.9}, "O 2p": {"electrons_per_atom": 4.9, "centre_eV": -4.84, "lower_mark_eV": -8.1, "upper_mark_eV": -2.3}}, "shares_within_0.3_eV_of_the_valence_band_top_percent": {"Fe 3d": 94, "O 2p": 5, "the rest": 1}, "shares_within_0.3_eV_of_the_conduction_band_bottom_percent": {"Fe 3d": 89, "O 2p": 3, "P 3p": 1, "the rest": 7}, "shares_of_the_highest_filled_state_percent": {"Fe 3d": 93, "O 2p": 6, "the rest": 1}, "shares_of_the_lowest_empty_state_percent": {"Fe 3d": 5, "P 3p": 3, "O 2p": 3, "the rest": 89}, "other_spins_edge_below_the_valence_band_top_eV": 0.86, "other_spins_edge_above_the_conduction_band_bottom_eV": 0.05, "top_and_bottom_have_opposite_spins": false}, "ground_state": {"method": "r²SCAN+U", "program": "our DFT code", "energy_above_hull_meV_per_atom": 50, "magnetic_order": "ferrimagnetic", "kind_of_order_is_decided_in_this_method": false}, "notes_on_the_results": {"notes": ["The remaining notes are on the crystal's structure and ground state.", "The magnetic order is undecided, since the lowest states are too close to rank with confidence.", "The electrons with a U may settle in several states, and this is the lowest that a search found in this cell."]}, "run_times": {"this_property": ["Our DFT code, r²SCAN+U single point with density of states (44 atoms, 48 k-points, 504-point k-mesh for the density of states, spin-polarised): 5.2 min on 16 vCPUs (AMD EPYC)."]}}